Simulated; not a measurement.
{"formula": "La4GaNTe", "space_group": "Cmcm", "property": "Bader charges", "method": {"name": "r²SCAN+rVV10, with Bader's analysis of the density", "program": "our DFT code", "known_error": "In our tests on over 100 crystals, our DFT code's and VASP's mean charges of an element differed by 0.01 e in the median, and by about 0.3 e at most, in perchlorates, where our DFT code's match a calculation with all the electrons."}, "notes": ["Sites are numbered by element in the order of the structure's list, and are given only where an element's atoms differ by 0.05 e or more.", "A Bader charge is not an oxidation state: in a salt it's usually smaller, and in an alloy it also counts how the atoms share the space.", "Our own script averages the atoms' charges, and gives any maximum of the density on a bond between two like atoms of a non-metal or metalloid to those atoms.", "Electrons between the atoms, as in an electride, count as an atom's unless the density has a maximum there.", "The values leave out spin–orbit coupling."], "caution": "The crystal's structure or ground state is in some doubt; see the notes after the results.", "values": {"mean_charges_e": {"La": 1.29, "Ga": -1.84, "N": -1.79, "Te": -1.53}, "charges_of_unlike_sites_e": {"La1": 1.45, "La2": 1.18, "La3": 1.26}, "mean_basin_volumes_Å3": {"La": 25.3, "Ga": 40.2, "N": 14.4, "Te": 42.1}}, "structure": {"cell": {"a": 6.899, "b": 16.372, "c": 7.012}, "sites": [["La", "4c", 0, 0.0769, 0.25], ["La", "4c", 0, 0.4102, 0.25], ["La", "8d", 0.25, 0.25, 0], ["Ga", "4c", 0, 0.8837, 0.25], ["N", "4c", 0, 0.2286, 0.25], ["Te", "4c", 0, 0.6081, 0.25]], "relaxed_in": "r²SCAN+rVV10", "starting_structure": "a calculated one from the Alexandria database"}, "ground_state": {"method": "r²SCAN+rVV10", "program": "our DFT code", "energy_above_hull_meV_per_atom": 105, "magnetic_order": "ferromagnetic", "kind_of_order_is_decided_in_this_method": false}, "notes_on_the_results": {"notes": ["The remaining notes are on the crystal's structure and ground state.", "The magnetic order is undecided, since the lowest states are too close to rank with confidence. DFT often gives a metal weak moments that the real one lacks, so this one's may not be real."]}, "run_times": {"this_property": ["Our DFT code, r²SCAN+rVV10 single point with Bader charges (14 atoms, 216 k-points, spin-polarised): 89 s on 16 vCPUs (Intel Xeon)."]}}